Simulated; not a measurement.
{"formula": "Dy2ReB6", "space_group": "Pbam", "property": "orbital make-up of the electronic states", "method": {"name": "r²SCAN, with Löwdin's projections of the states", "program": "our DFT code", "known_error": "In our tests on 61 crystals, our DFT code and VASP agreed within 0.05 eV on a centre and 1 point on a share nine times in ten, but another choice of orbitals often changes a share by 10 to 60% of itself, and typically moves a centre by 0.1 eV, or by 0.3 for an early metal's d and 0.7 for a metal's p."}, "notes": ["Our DFT code projects the states on free atoms' orbitals, made orthogonal by Löwdin's method, and our own script averages over energy, so counts and shares are approximate.", "A shell's centre is the mean energy of the middle 80% of its filled states, over all its element's atoms, and its marks are the means around their 10% and 90% points. Its count includes its share of the bonds, so a formally empty shell has one too.", "Energies are from the Fermi level, and states are counted down to −12 eV, or −17 for Dy 5d and B 2p. A shell may have gaps between its marks, so its centre is a mean and needn't be a level. Weight in a distant band can pull a mark far out, and the centre too.", "Densities of states are of both spins, and are converged to about 5%, except beside narrow peaks and in dips. Those at the Fermi level are averaged over about 0.1 eV, so beside a steep edge they take in its tail.", "The rest of the states lies in shells that aren't named, such as most elements' outer s, or in no orbital, as between the atoms. Most metals' empty p shells aren't projected on, so their neighbours' counts and shares take in part of that weight.", "The d shell of Dy is wide enough to take in part of the neighbours' states, so its weight in the filled states and at the Fermi level can be too high.", "These states are calculated without spin–orbit coupling, which would split Re 5d.", "The remaining notes are on the crystal's structure and ground state.", "Dy is calculated as trivalent, with its 4f electrons held in the core, so their moment and levels are left out. Its PAW file is pslibrary's, regenerated with an added f projector that was set by agreement with VASP.", "The ground state's values with spin–orbit coupling are our DFT code's without it, plus the changes that VASP finds in r²SCAN, since our DFT code can't add it with our PAW files that hold 4f electrons in the core."], "structure": {"cell": {"a": 9.16, "b": 11.536, "c": 3.678}, "sites": [["Dy", "4g", 0.0575, 0.1305, 0], ["Dy", "4g", 0.1763, 0.414, 0], ["Re", "4g", 0.1381, 0.6792, 0], ["B", "4h", 0.0176, 0.2883, 0.5], ["B", "4h", 0.0532, 0.5673, 0.5], ["B", "4h", 0.1, 0.972, 0.5], ["B", "4h", 0.1306, 0.8141, 0.5], ["B", "4h", 0.2089, 0.2347, 0.5], ["B", "4h", 0.2485, 0.5818, 0.5]], "relaxed_in": "r²SCAN", "starting_structure": "a calculated one from the Materials Project"}, "values": {"filled_shells": {"Dy 5d": {"electrons_per_atom": 2.1, "centre_eV": -3.44, "lower_mark_eV": -8.9, "upper_mark_eV": -0.7}, "Re 5d": {"electrons_per_atom": 5.7, "centre_eV": -2.49, "lower_mark_eV": -6.6, "upper_mark_eV": -0.4}, "B 2p": {"electrons_per_atom": 2.4, "centre_eV": -3.82, "lower_mark_eV": -8.4, "upper_mark_eV": -1.2}}, "states_at_the_fermi_level_per_eV_per_atom": 0.18, "mean_states_per_eV_per_atom_in_ranges_from_the_fermi_level": {"−1.5 to 0 eV": 0.38, "−0.3 to 0 eV": 0.3, "0 to 0.3 eV": 0.13, "0 to 1.5 eV": 0.11}, "shares_at_the_fermi_level_percent": {"Re 5d": 48, "B 2p": 30, "Dy 5d": 18, "the rest": 4}, "states_at_the_fermi_level_per_eV_per_atom_of_its_element": {"Dy 5d": 0.15, "Re 5d": 0.79, "B 2p": 0.082}}, "ground_state": {"method": "r²SCAN", "program": "our DFT code", "energy_above_hull_meV_per_atom": 0, "magnetic_order_without_4f_moments": "none"}, "notes_on_the_results": {"notes": ["Within 1.5 eV of the Fermi level the density of states, per eV and atom and averaged over about 0.1 eV, is highest (0.53) at the lower end of that range. Within 1.5 eV of the Fermi level it is lowest (0.079) at +0.95 eV."]}, "run_times": {"this_property": ["Our DFT code, r²SCAN single point with density of states (36 atoms, 120 k-points, 756-point k-mesh for the density of states): 88 s on 16 vCPUs (AMD EPYC)."]}}